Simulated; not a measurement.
{"formula": "ThIr3B2", "space_group": "P6/mmm", "property": "altermagnetism and spin splitting", "method": {"name": "r²SCAN", "program": "dft", "known_error": "Its classing of a given order agreed with a second analysis for all 137 antiferromagnets in our tests, so it is as sure as the calculated order and structure."}, "notes": ["The values leave out spin–orbit coupling.", "The remaining notes are on the crystal's structure and ground state.", "A real form can lie above another if it is made at high pressure or temperature. DFT can also misrank two forms, as r²SCAN puts rutile above anatase, and hcp Co above bcc."], "caution": "The crystal's structure or ground state is in some doubt; see the notes after the results.", "values": {"is_altermagnet": false, "largest_spin_moment_within_a_sphere_μB": 0.1}, "structure": {"cell": {"a": 5.467, "c": 3.231}, "sites": [["Th", "1a", 0, 0, 0], ["Ir", "3g", 0.5, 0, 0.5], ["B", "2c", "1/3", "2/3", 0]], "relaxed_in": "r²SCAN", "starting_structure": "a measured one from the Crystallography Open Database"}, "ground_state": {"method": "r²SCAN", "program": "dft", "energy_above_hull_meV_per_atom": 23, "magnetic_order": "antiferromagnetic", "kind_of_order_is_decided_in_this_method": false}, "notes_on_the_results": {"notes": ["In the calculated order, spins are parallel out to 3.23 Å, and opposed in 2/3 of the Th–Th pairs at 5.47 Å and in 2/3 at 6.35 Å. The real crystal's pattern can be another.", "It isn't an altermagnet, since a translation takes one spin's atoms to the other's, which makes the two spins' bands the same at every k-point. None of the orders that were searched is one.", "The remaining notes are on the crystal's structure and ground state.", "The crystal lies 23 meV per atom above another structure of this formula, one from our own calculations in space group Ama2.", "The magnetic order is undecided, since the lowest states are too close to rank with confidence. Only some starts reach its moments, and DFT often gives such a metal moments that the real one lacks, so this one's may not be real."]}}